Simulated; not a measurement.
{"series": "Capture at the levels of Ge_Si–S_C in 4H-SiC", "what_changes": "the charge", "about": "These values are gathered from the members' own records, and the series may have further members that aren't given here. A pair of members is compared in the methods that have both. The methods disagree on it if two put it in opposite orders, each by more than any stated margin, and it's otherwise too close to tell if one is within that margin. Signs are counted likewise. A percentage is null where the mean size is within the margin. Agreement between methods doesn't show that they're right.", "quantities": [{"quantity": "the level above the valence band, in eV", "methods_and_checks": ["DFT, in supercells of 120 to 224 sites, with the screened hybrid HSE06, r²SCAN with 1/ε∞ of exact exchange (DD-r²SCAN), the middle-range hybrid HISS and plain r²SCAN. Each has its own band edges and its own curves, along the line between the two charges' minima. A small v is a vacancy. HSE06's levels passed their lab check, missing 55 measured ones, mostly in Si, Ge and GaN, by 0.13 eV on average (10% of the gap), while HISS's and r²SCAN's failed it. HSE06's differences within a host missed by 0.14 eV, nearly their own mean size, its only three in oxides were about 0.4 eV too shallow, and no gate oxide or silicon nitride was checked."], "members": [{"member": "(+2/+1)", "note": "It lies on the hexagonal site of C and the hexagonal site of Si. Its own record has further notes.", "HSE06": 2.6, "DD-r²SCAN": 2.69, "HISS": 3.0, "r²SCAN": 2.1}, {"member": "(+1/0)", "note": "It lies on the hexagonal site of C and the hexagonal site of Si. Its own record has further notes.", "HSE06": 2.77, "DD-r²SCAN": 2.95, "HISS": 3.18, "r²SCAN": 2.36}], "agreement": {"margin": 0.03, "all methods": {"on_each_member's_sign": {"disagree": 0}, "on_each_pair's_order": {"disagree": 0}}, "DD-r²SCAN against HSE06": {"on_each_member's_sign": {"disagree": 0}, "on_each_pair's_order": {"disagree": 0}, "mean_difference": 0.135, "mean_absolute_difference_as_percent_of_the_mean_size": 5.0, "mean_absolute_difference_in_changes_between_members_as_percent_of_their_mean_size": 52.9}, "HISS against HSE06": {"on_each_member's_sign": {"disagree": 0}, "on_each_pair's_order": {"disagree": 0}, "mean_difference": 0.405, "mean_absolute_difference_as_percent_of_the_mean_size": 15.1, "mean_absolute_difference_in_changes_between_members_as_percent_of_their_mean_size": 5.9}, "r²SCAN against HSE06": {"on_each_member's_sign": {"disagree": 0}, "on_each_pair's_order": {"disagree": 0}, "mean_difference": -0.455, "mean_absolute_difference_as_percent_of_the_mean_size": 16.9, "mean_absolute_difference_in_changes_between_members_as_percent_of_their_mean_size": 52.9}}}, {"quantity": "the mean of the two charges' relaxation energies, in eV", "methods_and_checks": ["DFT, in supercells of 120 to 224 sites, with the screened hybrid HSE06, r²SCAN with 1/ε∞ of exact exchange (DD-r²SCAN), the middle-range hybrid HISS and plain r²SCAN. Each has its own band edges and its own curves, along the line between the two charges' minima. A small v is a vacancy. These missed their lab check: 20 in HSE06, mostly in GaN, were too large by 0.17 eV on average (53% of their mean), as an offset and not a factor, though changes within a host were good to 28%."], "members": [{"member": "(+2/+1)", "note": "It lies on the hexagonal site of C and the hexagonal site of Si. Its own record has further notes. HSE06's, DD-r²SCAN's, HISS's and r²SCAN's rest on an extended curve.", "HSE06": 0.43, "DD-r²SCAN": 0.59, "HISS": 0.59, "r²SCAN": 0.45}, {"member": "(+1/0)", "note": "It lies on the hexagonal site of C and the hexagonal site of Si. Its own record has further notes.", "HSE06": 0.45, "DD-r²SCAN": 0.51, "HISS": 0.57, "r²SCAN": 0.4}], "agreement": {"margin": 0.03, "all methods": {"on_each_member's_sign": {"disagree": 0}, "on_each_pair's_order": {"agree": 0, "disagree": 0}}, "DD-r²SCAN against HSE06": {"on_each_member's_sign": {"disagree": 0}, "on_each_pair's_order": {"agree": 0, "disagree": 0}, "mean_difference": 0.11, "mean_absolute_difference_as_percent_of_the_mean_size": 25.0, "mean_absolute_difference_in_changes_between_members_as_percent_of_their_mean_size": null}, "HISS against HSE06": {"on_each_member's_sign": {"disagree": 0}, "on_each_pair's_order": {"agree": 0, "disagree": 0}, "mean_difference": 0.14, "mean_absolute_difference_as_percent_of_the_mean_size": 31.8, "mean_absolute_difference_in_changes_between_members_as_percent_of_their_mean_size": null}, "r²SCAN against HSE06": {"on_each_member's_sign": {"disagree": 0}, "on_each_pair's_order": {"agree": 0, "disagree": 0}, "mean_difference": -0.015, "mean_absolute_difference_as_percent_of_the_mean_size": 8.0, "mean_absolute_difference_in_changes_between_members_as_percent_of_their_mean_size": null}}}, {"quantity": "the classical barrier to capturing an electron, in eV, where the level is in the gap and the curves give one under 2.5", "methods_and_checks": ["DFT, in supercells of 120 to 224 sites, with the screened hybrid HSE06, r²SCAN with 1/ε∞ of exact exchange (DD-r²SCAN), the middle-range hybrid HISS and plain r²SCAN. Each has its own band edges and its own curves, along the line between the two charges' minima. A small v is a vacancy. These missed their lab check: half of 16 in HSE06 were 0.12 to 2.3 eV where the measured activation energy is under 0.09, so a high one doesn't show that the real capture is slow."], "members": [{"member": "(+2/+1)", "note": "It lies on the hexagonal site of C and the hexagonal site of Si. Its own record has further notes. HSE06's, DD-r²SCAN's, HISS's and r²SCAN's rest on an extended curve.", "HISS": 0.09, "r²SCAN": 0.06}, {"member": "(+1/0)", "note": "It lies on the hexagonal site of C and the hexagonal site of Si. Its own record has further notes. HSE06's, DD-r²SCAN's and HISS's rest on an extended curve.", "HSE06": 0.0, "DD-r²SCAN": 0.03, "HISS": 0.0, "r²SCAN": 0.0}]}, {"quantity": "the classical barrier to capturing a hole, in eV, where the level is in the gap and the curves give one under 2.5", "methods_and_checks": ["DFT, in supercells of 120 to 224 sites, with the screened hybrid HSE06, r²SCAN with 1/ε∞ of exact exchange (DD-r²SCAN), the middle-range hybrid HISS and plain r²SCAN. Each has its own band edges and its own curves, along the line between the two charges' minima. A small v is a vacancy. These missed their lab check: half of 16 in HSE06 were 0.12 to 2.3 eV where the measured activation energy is under 0.09, so a high one doesn't show that the real capture is slow."], "members": [{"member": "(+2/+1)", "note": "It lies on the hexagonal site of C and the hexagonal site of Si. Its own record has further notes."}, {"member": "(+1/0)", "note": "It lies on the hexagonal site of C and the hexagonal site of Si. Its own record has further notes."}]}]}